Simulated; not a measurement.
{"material": "amorphous Ta₀.₇Si₀.₃O₂.₃₅ on GaN", "family": "amorphous insulators on GaN and silicon carbide", "design": {"channel": "GaN", "host": "Ta", "guest": "Si", "share": 0.3, "nitrogen": 0}, "what": "one periodic stack of amorphous Ta₀.₇Si₀.₃O₂.₃₅ and GaN(0001), with two interfaces", "formula": "Ga120Ta22H18N120O84Si10", "method": "Quenched from the melt with the learned potential PET-MAD, and partly relaxed in r²SCAN with the channel's inner planes held. The barriers use this stack's line-up, HSE06 edges for the channel, and dielectric-dependent PBE0 edges for the vibrating glass. The channel is two mirrored halves, whose backs are capped with hydrogen and face each other across a gap.", "check_against_measurements": {"summary": "Barriers for holes were compared with 18 photoemission values from three groups, mostly of simple oxides on GaN. A change of insulator within one group's values was 0.63 eV off, against 1.03 eV for predicting no change, but among the metal oxides alone it was hardly better than predicting no change. Barriers for electrons failed the same check (1.6 eV off, no better than no change), and oxynitrides, the interface's own dipole and the other properties are unchecked.", "properties": {"barrier for holes": {"bar": "missed, with an error in a change of 0.63 eV, where 0.5 was allowed and predicting no change gives 1.03", "least_change_taken_as_resolved": "0.65 eV"}}, "failed": {"barrier for electrons": "an error in a change of 1.63 eV, against a bar of 0.50 and 1.60 for predicting no change"}}, "known_limit": "Against 12 measured cases on GaN and SiC, ten of this method's conduction edges were within about 0.8 eV, as often high as low. MgO's was about 3 eV too low, and that of an oxide of Al and Ti 1.5 eV too high. So a change in the barrier for electrons between insulators was no better than predicting none.", "caveats": ["By our own rule, a cell is partly crystallised if its cations' strongest Bragg peak is over half a perfect crystal's. Glassy ones have 0.15 to 0.4 of it, and some lie between.", "The hybrid's gaps of these glasses can miss those of real films by about 2 eV either way. Silica's is 9.9 eV against a measured 8.9 (Afanas'ev and Stesmans, 2000), and MgO's barriers on GaN are 2.3 eV for holes and 0.1 for electrons, against a measured 1.2 and 2.8 (Supardan and colleagues, 2019)."], "against_photoemission": "This very pair wasn't compared. In the check's Ta₂O₅ on GaN, the insulator's conduction edge over the channel's valence edge is 0.78 eV above one group's measured value, and the barrier for holes is 0.44 eV above one group's measured value. This design may miss by another amount.", "quench_ps": 13.8, "partly_crystallised": false, "strongest_bragg_peak_of_the_cations": 0.224, "barriers_ev": {"electrons": 1.805, "holes": 1.228}, "r2scan_gap_at_one_k_point_ev": 1.877, "largest_force_left_ev_angstrom": 0.041, "structure_from_learned_potential": {"lattice_angstrom": [[9.567, 5.524, 0.0], [-9.567, 5.524, 0.0], [0.0, 0.0, 46.769]], "sites_fractional": [["Ga", 0.9994, 0.5026, 0.5991], ["Ga", 0.1636, 0.8374, 0.5999], ["Ga", 0.0001, 0.0069, 0.5986], ["Ga", 0.1643, 0.3386, 0.6005], ["Ga", 0.3285, 0.67, 0.6012], ["Ga", 0.3299, 0.1668, 0.5987], ["Ga", 0.4943, 0.502, 0.6011], ["Ga", 0.6717, 0.8399, 0.6018], ["Ga", 0.4943, 0.9983, 0.6005], ["Ga", 0.6647, 0.3355, 0.5929], ["Ga", 0.8288, 0.6694, 0.6025], ["Ga", 0.835, 0.1706, 0.5981], ["N", 0.1639, 0.6716, 0.5856], ["N", 0.3318, 0.0019, 0.5852], ["N", 0.1665, 0.1735, 0.5856], ["N", 0.3311, 0.5055, 0.5863], ["N", 0.5011, 0.8341, 0.5876], ["N", 0.4977, 0.3354, 0.586], ["N", 0.6634, 0.668, 0.5877], ["N", 0.8328, 0.0025, 0.5845], ["N", 0.6625, 0.1665, 0.5866], ["N", 0.8311, 0.5044, 0.5866], ["N", 0.9944, 0.8346, 0.587], ["N", 0.9987, 0.3368, 0.5849], ["Ga", 0.1673, 0.6678, 0.5445], ["Ga", 0.333, 0.9998, 0.5442], ["Ga", 0.1661, 0.1679, 0.5443], ["Ga", 0.3328, 0.501, 0.5449], ["Ga", 0.5004, 0.8325, 0.5454], ["Ga", 0.4979, 0.3338, 0.5438], ["Ga", 0.6663, 0.6672, 0.5456], ["Ga", 0.833, 0.9994, 0.5439], ["Ga", 0.6659, 0.1646, 0.5439], ["Ga", 0.8352, 0.5028, 0.544], ["Ga", 0.9993, 0.8333, 0.545], ["Ga", 0.0007, 0.3338, 0.5441], ["N", 0.0, 0.5, 0.5307], ["N", 0.1667, 0.8333, 0.5307], ["N", 0.0, 0.0, 0.5307], ["N", 0.1667, 0.3333, 0.5307], ["N", 0.3333, 0.6667, 0.5307], ["N", 0.3333, 0.1667, 0.5307], ["N", 0.5, 0.5, 0.5307], ["N", 0.6667, 0.8333, 0.5307], ["N", 0.5, 0.0, 0.5307], ["N", 0.6667, 0.3333, 0.5307], ["N", 0.8333, 0.6667, 0.5307], ["N", 0.8333, 0.1667, 0.5307], ["Ga", 0.0, 0.5, 0.4889], ["Ga", 0.1667, 0.8333, 0.4889], ["Ga", 0.0, 0.0, 0.4889], ["Ga", 0.1667, 0.3333, 0.4889], ["Ga", 0.3333, 0.6667, 0.4889], ["Ga", 0.3333, 0.1667, 0.4889], ["Ga", 0.5, 0.5, 0.4889], ["Ga", 0.6667, 0.8333, 0.4889], ["Ga", 0.5, 0.0, 0.4889], ["Ga", 0.6667, 0.3333, 0.4889], ["Ga", 0.8333, 0.6667, 0.4889], ["Ga", 0.8333, 0.1667, 0.4889], ["N", 0.1667, 0.6667, 0.4752], ["N", 0.3333, 1.0, 0.4752], ["N", 0.1667, 0.1667, 0.4752], ["N", 0.3333, 0.5, 0.4752], ["N", 0.5, 0.8333, 0.4752], ["N", 0.5, 0.3333, 0.4752], ["N", 0.6667, 0.6667, 0.4752], ["N", 0.8333, 1.0, 0.4752], ["N", 0.6667, 0.1667, 0.4752], ["N", 0.8333, 0.5, 0.4752], ["N", 0.0, 0.8333, 0.4752], ["N", 1.0, 0.3333, 0.4752], ["Ga", 0.1667, 0.6667, 0.4333], ["Ga", 0.3333, 1.0, 0.4333], ["Ga", 0.1667, 0.1667, 0.4333], ["Ga", 0.3333, 0.5, 0.4333], ["Ga", 0.5, 0.8333, 0.4333], ["Ga", 0.5, 0.3333, 0.4333], ["Ga", 0.6667, 0.6667, 0.4333], ["Ga", 0.8333, 1.0, 0.4333], ["Ga", 0.6667, 0.1667, 0.4333], ["Ga", 0.8333, 0.5, 0.4333], ["Ga", 0.0, 0.8333, 0.4333], ["Ga", 1.0, 0.3333, 0.4333], ["N", 0.0, 0.5, 0.4196], ["N", 0.1667, 0.8333, 0.4196], ["N", 0.0, 0.0, 0.4196], ["N", 0.1667, 0.3333, 0.4196], ["N", 0.3333, 0.6667, 0.4196], ["N", 0.3333, 0.1667, 0.4196], ["N", 0.5, 0.5, 0.4196], ["N", 0.6667, 0.8333, 0.4196], ["N", 0.5, 0.0, 0.4196], ["N", 0.6667, 0.3333, 0.4196], ["N", 0.8333, 0.6667, 0.4196], ["N", 0.8333, 0.1667, 0.4196], ["Ga", 0.0, 0.5, 0.3778], ["Ga", 0.1667, 0.8333, 0.3778], ["Ga", 0.0, 0.0, 0.3778], ["Ga", 0.1667, 0.3333, 0.3778], ["Ga", 0.3333, 0.6667, 0.3778], ["Ga", 0.3333, 0.1667, 0.3778], ["Ga", 0.5, 0.5, 0.3778], ["Ga", 0.6667, 0.8333, 0.3778], ["Ga", 0.5, 0.0, 0.3778], ["Ga", 0.6667, 0.3333, 0.3778], ["Ga", 0.8333, 0.6667, 0.3778], ["Ga", 0.8333, 0.1667, 0.3778], ["N", 0.1667, 0.6667, 0.3641], ["N", 0.3333, 1.0, 0.3641], ["N", 0.1667, 0.1667, 0.3641], ["N", 0.3333, 0.5, 0.3641], ["N", 0.5, 0.8333, 0.3641], ["N", 0.5, 0.3333, 0.3641], ["N", 0.6667, 0.6667, 0.3641], ["N", 0.8333, 1.0, 0.3641], ["N", 0.6667, 0.1667, 0.3641], ["N", 0.8333, 0.5, 0.3641], ["N", 0.0, 0.8333, 0.3641], ["N", 1.0, 0.3333, 0.3641], ["H", 0.3333, 1.0, 0.3423], ["H", 0.1667, 0.1667, 0.3423], ["H", 0.3333, 0.5, 0.3423], ["H", 0.5, 0.8333, 0.3423], ["H", 0.6667, 0.6667, 0.3423], ["H", 0.6667, 0.1667, 0.3423], ["H", 0.8333, 0.5, 0.3423], ["H", 0.0, 0.8333, 0.3423], ["H", 1.0, 0.3333, 0.3423], ["Ga", 0.0032, 0.4965, 0.002], ["Ga", 0.1669, 0.825, 0.999], ["Ga", 0.0107, 0.0005, 0.9977], ["Ga", 0.1667, 0.3283, 0.0003], ["Ga", 0.3373, 0.6671, 0.0013], ["Ga", 0.3379, 0.168, 0.0006], ["Ga", 0.5025, 0.4966, 0.9975], ["Ga", 0.6666, 0.8287, 0.002], ["Ga", 0.5016, 0.994, 0.0014], ["Ga", 0.6667, 0.3312, 0.0051], ["Ga", 0.8313, 0.6571, 0.9982], ["Ga", 0.8386, 0.1687, 0.0011], ["N", 0.1694, 0.6658, 0.0153], ["N", 0.333, 0.9954, 0.0121], ["N", 0.1681, 0.1615, 0.0148], ["N", 0.3365, 0.4976, 0.0122], ["N", 0.5017, 0.8315, 0.0157], ["N", 0.5, 0.3336, 0.0152], ["N", 0.6687, 0.6618, 0.0133], ["N", 0.8403, 0.9988, 0.0113], ["N", 0.6674, 0.1617, 0.0149], ["N", 0.8368, 0.498, 0.0147], ["N", 0.9992, 0.8281, 0.0109], ["N", 0.0032, 0.3306, 0.015], ["Ga", 0.1673, 0.6672, 0.0561], ["Ga", 0.3329, 0.9993, 0.0549], ["Ga", 0.1664, 0.1657, 0.0556], ["Ga", 0.3342, 0.4995, 0.0548], ["Ga", 0.4998, 0.833, 0.0565], ["Ga", 0.4989, 0.3339, 0.0561], ["Ga", 0.6666, 0.6647, 0.0551], ["Ga", 0.8352, 0.0001, 0.0548], ["Ga", 0.6667, 0.1654, 0.0563], ["Ga", 0.8347, 0.501, 0.0561], ["Ga", 0.9997, 0.8327, 0.0543], ["Ga", 0.0009, 0.3332, 0.0561], ["N", 0.0, 0.5, 0.0692], ["N", 0.1667, 0.8333, 0.0692], ["N", 0.0, 0.0, 0.0692], ["N", 0.1667, 0.3333, 0.0692], ["N", 0.3333, 0.6667, 0.0692], ["N", 0.3333, 0.1667, 0.0692], ["N", 0.5, 0.5, 0.0692], ["N", 0.6667, 0.8333, 0.0692], ["N", 0.5, 0.0, 0.0692], ["N", 0.6667, 0.3333, 0.0692], ["N", 0.8333, 0.6667, 0.0692], ["N", 0.8333, 0.1667, 0.0692], ["Ga", 0.0, 0.5, 0.1111], ["Ga", 0.1667, 0.8333, 0.1111], ["Ga", 0.0, 0.0, 0.1111], ["Ga", 0.1667, 0.3333, 0.1111], ["Ga", 0.3333, 0.6667, 0.1111], ["Ga", 0.3333, 0.1667, 0.1111], ["Ga", 0.5, 0.5, 0.1111], ["Ga", 0.6667, 0.8333, 0.1111], ["Ga", 0.5, 0.0, 0.1111], ["Ga", 0.6667, 0.3333, 0.1111], ["Ga", 0.8333, 0.6667, 0.1111], ["Ga", 0.8333, 0.1667, 0.1111], ["N", 0.1667, 0.6667, 0.1248], ["N", 0.3333, 1.0, 0.1248], ["N", 0.1667, 0.1667, 0.1248], ["N", 0.3333, 0.5, 0.1248], ["N", 0.5, 0.8333, 0.1248], ["N", 0.5, 0.3333, 0.1248], ["N", 0.6667, 0.6667, 0.1248], ["N", 0.8333, 1.0, 0.1248], ["N", 0.6667, 0.1667, 0.1248], ["N", 0.8333, 0.5, 0.1248], ["N", 0.0, 0.8333, 0.1248], ["N", 1.0, 0.3333, 0.1248], ["Ga", 0.1667, 0.6667, 0.1666], ["Ga", 0.3333, 1.0, 0.1666], ["Ga", 0.1667, 0.1667, 0.1666], ["Ga", 0.3333, 0.5, 0.1666], ["Ga", 0.5, 0.8333, 0.1666], ["Ga", 0.5, 0.3333, 0.1666], ["Ga", 0.6667, 0.6667, 0.1666], ["Ga", 0.8333, 1.0, 0.1666], ["Ga", 0.6667, 0.1667, 0.1666], ["Ga", 0.8333, 0.5, 0.1666], ["Ga", 0.0, 0.8333, 0.1666], ["Ga", 1.0, 0.3333, 0.1666], ["N", 0.0, 0.5, 0.1803], ["N", 0.1667, 0.8333, 0.1803], ["N", 0.0, 0.0, 0.1803], ["N", 0.1667, 0.3333, 0.1803], ["N", 0.3333, 0.6667, 0.1803], ["N", 0.3333, 0.1667, 0.1803], ["N", 0.5, 0.5, 0.1803], ["N", 0.6667, 0.8333, 0.1803], ["N", 0.5, 0.0, 0.1803], ["N", 0.6667, 0.3333, 0.1803], ["N", 0.8333, 0.6667, 0.1803], ["N", 0.8333, 0.1667, 0.1803], ["Ga", 0.0, 0.5, 0.2221], ["Ga", 0.1667, 0.8333, 0.2221], ["Ga", 0.0, 0.0, 0.2221], ["Ga", 0.1667, 0.3333, 0.2221], ["Ga", 0.3333, 0.6667, 0.2221], ["Ga", 0.3333, 0.1667, 0.2221], ["Ga", 0.5, 0.5, 0.2221], ["Ga", 0.6667, 0.8333, 0.2221], ["Ga", 0.5, 0.0, 0.2221], ["Ga", 0.6667, 0.3333, 0.2221], ["Ga", 0.8333, 0.6667, 0.2221], ["Ga", 0.8333, 0.1667, 0.2221], ["N", 0.1667, 0.6667, 0.2358], ["N", 0.3333, 1.0, 0.2358], ["N", 0.1667, 0.1667, 0.2358], ["N", 0.3333, 0.5, 0.2358], ["N", 0.5, 0.8333, 0.2358], ["N", 0.5, 0.3333, 0.2358], ["N", 0.6667, 0.6667, 0.2358], ["N", 0.8333, 1.0, 0.2358], ["N", 0.6667, 0.1667, 0.2358], ["N", 0.8333, 0.5, 0.2358], ["N", 0.0, 0.8333, 0.2358], ["N", 1.0, 0.3333, 0.2358], ["H", 0.3333, 1.0, 0.2576], ["H", 0.1667, 0.1667, 0.2576], ["H", 0.3333, 0.5, 0.2576], ["H", 0.5, 0.8333, 0.2576], ["H", 0.6667, 0.6667, 0.2576], ["H", 0.6667, 0.1667, 0.2576], ["H", 0.8333, 0.5, 0.2576], ["H", 0.0, 0.8333, 0.2576], ["H", 1.0, 0.3333, 0.2576], ["O", 0.6578, 0.0486, 0.915], ["O", 0.6732, 0.3061, 0.9168], ["O", 0.064, 0.7705, 0.7482], ["Ta", 0.1749, 0.041, 0.6648], ["Si", 0.1682, 0.6394, 0.9498], ["Ta", 0.4124, 0.4389, 0.8272], ["O", 0.0514, 0.1002, 0.8446], ["O", 0.9929, 0.4004, 0.8024], ["Ta", 0.1255, 0.4853, 0.8343], ["O", 0.8651, 0.0566, 0.6837], ["O", 0.0562, 0.6133, 0.8437], ["O", 0.5681, 0.1506, 0.8727], ["Si", 0.4107, 0.8047, 0.7266], ["Si", 0.6411, 0.805, 0.8395], ["O", 0.0515, 0.3304, 0.8583], ["O", 0.9839, 0.9229, 0.7795], ["O", 0.7408, 0.7811, 0.7598], ["Ta", 0.8268, 0.9722, 0.7774], ["O", 0.8173, 0.132, 0.8409], ["O", 0.3373, 0.1944, 0.9622], ["O", 0.2238, 0.2242, 0.9142], ["O", 0.3207, 0.3615, 0.8631], ["O", 0.4594, 0.9678, 0.6388], ["O", 0.571, 0.9015, 0.848], ["Ta", 0.1247, 0.0833, 0.8087], ["O", 0.8972, 0.6101, 0.7019], ["O", 0.2914, 0.2556, 0.81], ["Si", 0.1999, 0.1861, 0.9481], ["Si", 0.8527, 0.0284, 0.6499], ["Si", 0.6887, 0.8114, 0.73], ["O", 0.5054, 0.4349, 0.6961], ["O", 0.148, 0.663, 0.6842], ["O", 0.4398, 0.9349, 0.7488], ["O", 0.1448, 0.7794, 0.9581], ["O", 0.1467, 0.283, 0.9627], ["O", 0.5295, 0.0024, 0.9611], ["Ta", 0.5703, 0.8653, 0.9322], ["Ta", 0.7046, 0.4526, 0.8105], ["Ta", 0.0647, 0.6357, 0.7239], ["O", 0.4294, 0.8555, 0.694], ["O", 0.7664, 0.1132, 0.7819], ["O", 0.0732, 0.0146, 0.9563], ["Ta", 0.9333, 0.5932, 0.8738], ["O", 0.7634, 0.2293, 0.7295], ["Si", 0.3464, 0.3577, 0.897], ["O", 0.3071, 0.1555, 0.637], ["O", 0.9948, 0.2511, 0.7459], ["O", 0.2959, 0.5108, 0.6849], ["O", 0.9635, 0.8967, 0.9012], ["O", 0.2595, 0.5915, 0.8651], ["O", 0.1697, 0.3719, 0.639], ["O", 0.4964, 0.3634, 0.9017], ["O", 0.2534, 0.6863, 0.7345], ["O", 0.8301, 0.2015, 0.9622], ["O", 0.5247, 0.7592, 0.7328], ["O", 0.6503, 0.3218, 0.9658], ["O", 0.8375, 0.1539, 0.6362], ["Ta", 0.8716, 0.3053, 0.7699], ["O", 0.72, 0.8725, 0.8091], ["O", 0.7112, 0.3043, 0.8338], ["O", 0.4977, 0.049, 0.8105], ["O", 0.2764, 0.9757, 0.6852], ["O", 0.7461, 0.5469, 0.9008], ["O", 0.5284, 0.4919, 0.958], ["O", 0.5337, 0.6389, 0.8382], ["Ta", 0.0887, 0.8753, 0.9261], ["O", 0.2754, 0.4918, 0.8143], ["Ta", 0.6741, 0.1757, 0.9435], ["Ta", 0.8913, 0.1956, 0.7127], ["O", 0.811, 0.6131, 0.959], ["O", 0.858, 0.408, 0.8804], ["O", 0.7799, 0.5546, 0.8488], ["O", 0.9964, 0.883, 0.6813], ["Ta", 0.3671, 0.3959, 0.6731], ["O", 0.6149, 0.8026, 0.9648], ["O", 0.0013, 0.4934, 0.6374], ["O", 0.3248, 0.6939, 0.9627], ["O", 0.2535, 0.9846, 0.913], ["O", 0.0368, 0.5085, 0.9641], ["Ta", 0.8413, 0.7117, 0.68], ["O", 0.9018, 0.0865, 0.8886], ["O", 0.2159, 0.2023, 0.6848], ["O", 0.7173, 0.7491, 0.7012], ["O", 0.7319, 0.3557, 0.78], ["O", 0.9995, 0.3604, 0.6901], ["O", 0.0004, 0.1327, 0.7926], ["O", 0.7137, 0.849, 0.9145], ["O", 0.7286, 0.8752, 0.6396], ["Ta", 0.3143, 0.8461, 0.6626], ["O", 0.8153, 0.6548, 0.6419], ["O", 0.2179, 0.7808, 0.7936], ["O", 0.4323, 0.7605, 0.9057], ["O", 0.0984, 0.902, 0.8228], ["O", 0.7696, 0.8398, 0.8612], ["Si", 0.3017, 0.6054, 0.898], ["O", 0.1683, 0.8633, 0.6388], ["Ta", 0.1312, 0.4907, 0.6631], ["Ta", 0.3609, 0.9545, 0.7825], ["Si", 0.9574, 0.1612, 0.8579], ["O", 0.0033, 0.0362, 0.6384], ["O", 0.5382, 0.3715, 0.8444], ["Ta", 0.6487, 0.3591, 0.875], ["O", 0.0335, 0.7072, 0.9047], ["O", 0.9752, 0.4818, 0.7464], ["O", 0.3509, 0.4978, 0.909], ["O", 0.5579, 0.4745, 0.7974], ["O", 0.4686, 0.4712, 0.6387], ["O", 0.2572, 0.0391, 0.779], ["O", 0.2909, 0.6779, 0.64], ["Si", 0.8379, 0.918, 0.8911], ["Ta", 0.6314, 0.0972, 0.841], ["O", 0.1746, 0.5939, 0.9173], ["Ta", 0.0364, 0.7865, 0.7893], ["Ta", 0.6633, 0.4711, 0.9382], ["O", 0.7855, 0.9861, 0.7348], ["O", 0.8728, 0.6245, 0.7977]]}, "structure_after_r2scan": {"lattice_angstrom": [[9.567, 5.524, 0.0], [-9.567, 5.524, 0.0], [0.0, 0.0, 46.769]], "sites_fractional": [["Ga", 0.0, 0.5004, 0.5995], ["Ga", 0.1635, 0.836, 0.5996], ["Ga", 0.9993, 0.0043, 0.5982], ["Ga", 0.1637, 0.3364, 0.5998], ["Ga", 0.3287, 0.668, 0.6011], ["Ga", 0.3299, 0.1677, 0.6005], ["Ga", 0.4948, 0.5012, 0.6004], ["Ga", 0.6709, 0.8374, 0.6014], ["Ga", 0.4942, 0.9968, 0.6006], ["Ga", 0.6647, 0.3346, 0.5936], ["Ga", 0.8283, 0.6671, 0.6023], ["Ga", 0.835, 0.1688, 0.5982], ["N", 0.1644, 0.6704, 0.5858], ["N", 0.332, 0.0032, 0.5859], ["N", 0.1668, 0.1709, 0.5858], ["N", 0.3306, 0.5042, 0.586], ["N", 0.5006, 0.8329, 0.5875], ["N", 0.4971, 0.3333, 0.5861], ["N", 0.6641, 0.6669, 0.5873], ["N", 0.8326, 0.0009, 0.5844], ["N", 0.6626, 0.1653, 0.5869], ["N", 0.8321, 0.5028, 0.5867], ["N", 0.9943, 0.8327, 0.5869], ["N", 0.9982, 0.3348, 0.5848], ["Ga", 0.1672, 0.6675, 0.5446], ["Ga", 0.3331, 0.0005, 0.5446], ["Ga", 0.1666, 0.1677, 0.5444], ["Ga", 0.3327, 0.501, 0.5448], ["Ga", 0.5002, 0.8324, 0.5454], ["Ga", 0.4977, 0.3332, 0.544], ["Ga", 0.6666, 0.6672, 0.5454], ["Ga", 0.833, 0.9993, 0.5438], ["Ga", 0.6659, 0.1646, 0.5441], ["Ga", 0.8352, 0.5025, 0.5442], ["Ga", 0.9991, 0.833, 0.5449], ["Ga", 0.0006, 0.3336, 0.544], ["N", 0.0, 0.5, 0.5307], ["N", 0.1667, 0.8333, 0.5307], ["N", 0.0, 0.0, 0.5307], ["N", 0.1667, 0.3333, 0.5307], ["N", 0.3333, 0.6667, 0.5307], ["N", 0.3333, 0.1667, 0.5307], ["N", 0.5, 0.5, 0.5307], ["N", 0.6667, 0.8333, 0.5307], ["N", 0.5, 0.0, 0.5307], ["N", 0.6667, 0.3333, 0.5307], ["N", 0.8333, 0.6667, 0.5307], ["N", 0.8333, 0.1667, 0.5307], ["Ga", 0.0, 0.5, 0.4889], ["Ga", 0.1667, 0.8333, 0.4889], ["Ga", 0.0, 0.0, 0.4889], ["Ga", 0.1667, 0.3333, 0.4889], ["Ga", 0.3333, 0.6667, 0.4889], ["Ga", 0.3333, 0.1667, 0.4889], ["Ga", 0.5, 0.5, 0.4889], ["Ga", 0.6667, 0.8333, 0.4889], ["Ga", 0.5, 0.0, 0.4889], ["Ga", 0.6667, 0.3333, 0.4889], ["Ga", 0.8333, 0.6667, 0.4889], ["Ga", 0.8333, 0.1667, 0.4889], ["N", 0.1667, 0.6667, 0.4752], ["N", 0.3333, 1.0, 0.4752], ["N", 0.1667, 0.1667, 0.4752], ["N", 0.3333, 0.5, 0.4752], ["N", 0.5, 0.8333, 0.4752], ["N", 0.5, 0.3333, 0.4752], ["N", 0.6667, 0.6667, 0.4752], ["N", 0.8333, 1.0, 0.4752], ["N", 0.6667, 0.1667, 0.4752], ["N", 0.8333, 0.5, 0.4752], ["N", 0.0, 0.8333, 0.4752], ["N", 1.0, 0.3333, 0.4752], ["Ga", 0.1667, 0.6667, 0.4333], ["Ga", 0.3333, 1.0, 0.4333], ["Ga", 0.1667, 0.1667, 0.4333], ["Ga", 0.3333, 0.5, 0.4333], ["Ga", 0.5, 0.8333, 0.4333], ["Ga", 0.5, 0.3333, 0.4333], ["Ga", 0.6667, 0.6667, 0.4333], ["Ga", 0.8333, 1.0, 0.4333], ["Ga", 0.6667, 0.1667, 0.4333], ["Ga", 0.8333, 0.5, 0.4333], ["Ga", 0.0, 0.8333, 0.4333], ["Ga", 1.0, 0.3333, 0.4333], ["N", 0.0, 0.5, 0.4196], ["N", 0.1667, 0.8333, 0.4196], ["N", 0.0, 0.0, 0.4196], ["N", 0.1667, 0.3333, 0.4196], ["N", 0.3333, 0.6667, 0.4196], ["N", 0.3333, 0.1667, 0.4196], ["N", 0.5, 0.5, 0.4196], ["N", 0.6667, 0.8333, 0.4196], ["N", 0.5, 0.0, 0.4196], ["N", 0.6667, 0.3333, 0.4196], ["N", 0.8333, 0.6667, 0.4196], ["N", 0.8333, 0.1667, 0.4196], ["Ga", 0.0, 0.5, 0.3778], ["Ga", 0.1667, 0.8333, 0.3778], ["Ga", 0.0, 0.0, 0.3778], ["Ga", 0.1667, 0.3333, 0.3778], ["Ga", 0.3333, 0.6667, 0.3778], ["Ga", 0.3333, 0.1667, 0.3778], ["Ga", 0.5, 0.5, 0.3778], ["Ga", 0.6667, 0.8333, 0.3778], ["Ga", 0.5, 0.0, 0.3778], ["Ga", 0.6667, 0.3333, 0.3778], ["Ga", 0.8333, 0.6667, 0.3778], ["Ga", 0.8333, 0.1667, 0.3778], ["N", 0.1667, 0.6667, 0.3641], ["N", 0.3333, 1.0, 0.3641], ["N", 0.1667, 0.1667, 0.3641], ["N", 0.3333, 0.5, 0.3641], ["N", 0.5, 0.8333, 0.3641], ["N", 0.5, 0.3333, 0.3641], ["N", 0.6667, 0.6667, 0.3641], ["N", 0.8333, 1.0, 0.3641], ["N", 0.6667, 0.1667, 0.3641], ["N", 0.8333, 0.5, 0.3641], ["N", 0.0, 0.8333, 0.3641], ["N", 1.0, 0.3333, 0.3641], ["H", 0.3333, 1.0, 0.3423], ["H", 0.1667, 0.1667, 0.3423], ["H", 0.3333, 0.5, 0.3423], ["H", 0.5, 0.8333, 0.3423], ["H", 0.6667, 0.6667, 0.3423], ["H", 0.6667, 0.1667, 0.3423], ["H", 0.8333, 0.5, 0.3423], ["H", 0.0, 0.8333, 0.3423], ["H", 1.0, 0.3333, 0.3423], ["Ga", 0.0031, 0.4977, 0.0024], ["Ga", 0.1666, 0.8264, 0.9988], ["Ga", 0.0113, 0.0027, 0.9973], ["Ga", 0.1669, 0.3297, 0.0003], ["Ga", 0.3379, 0.669, 0.0008], ["Ga", 0.3377, 0.1698, 0.0006], ["Ga", 0.5035, 0.4982, 0.9973], ["Ga", 0.6665, 0.8308, 0.0015], ["Ga", 0.5013, 0.9966, 0.0015], ["Ga", 0.6668, 0.333, 0.0049], ["Ga", 0.8314, 0.6587, 0.9978], ["Ga", 0.8386, 0.1698, 0.0009], ["N", 0.1705, 0.6679, 0.0151], ["N", 0.3322, 0.9966, 0.0122], ["N", 0.1683, 0.1631, 0.0149], ["N", 0.3373, 0.4998, 0.012], ["N", 0.5015, 0.8333, 0.0154], ["N", 0.5005, 0.3352, 0.0152], ["N", 0.6694, 0.6641, 0.013], ["N", 0.8404, 0.0002, 0.0114], ["N", 0.6679, 0.1637, 0.0149], ["N", 0.8369, 0.4999, 0.0147], ["N", 0.9996, 0.8296, 0.0108], ["N", 0.0032, 0.3316, 0.015], ["Ga", 0.1676, 0.6676, 0.056], ["Ga", 0.3326, 0.9994, 0.0549], ["Ga", 0.1663, 0.1659, 0.0557], ["Ga", 0.3344, 0.4998, 0.0546], ["Ga", 0.4997, 0.8332, 0.0563], ["Ga", 0.4989, 0.3341, 0.0561], ["Ga", 0.6668, 0.6652, 0.0549], ["Ga", 0.8353, 0.0003, 0.0546], ["Ga", 0.6668, 0.1657, 0.0563], ["Ga", 0.8345, 0.5013, 0.056], ["Ga", 0.9997, 0.8329, 0.0542], ["Ga", 0.0008, 0.3331, 0.0561], ["N", 0.0, 0.5, 0.0692], ["N", 0.1667, 0.8333, 0.0692], ["N", 0.0, 0.0, 0.0692], ["N", 0.1667, 0.3333, 0.0692], ["N", 0.3333, 0.6667, 0.0692], ["N", 0.3333, 0.1667, 0.0692], ["N", 0.5, 0.5, 0.0692], ["N", 0.6667, 0.8333, 0.0692], ["N", 0.5, 0.0, 0.0692], ["N", 0.6667, 0.3333, 0.0692], ["N", 0.8333, 0.6667, 0.0692], ["N", 0.8333, 0.1667, 0.0692], ["Ga", 0.0, 0.5, 0.1111], ["Ga", 0.1667, 0.8333, 0.1111], ["Ga", 0.0, 0.0, 0.1111], ["Ga", 0.1667, 0.3333, 0.1111], ["Ga", 0.3333, 0.6667, 0.1111], ["Ga", 0.3333, 0.1667, 0.1111], ["Ga", 0.5, 0.5, 0.1111], ["Ga", 0.6667, 0.8333, 0.1111], ["Ga", 0.5, 0.0, 0.1111], ["Ga", 0.6667, 0.3333, 0.1111], ["Ga", 0.8333, 0.6667, 0.1111], ["Ga", 0.8333, 0.1667, 0.1111], ["N", 0.1667, 0.6667, 0.1248], ["N", 0.3333, 1.0, 0.1248], ["N", 0.1667, 0.1667, 0.1248], ["N", 0.3333, 0.5, 0.1248], ["N", 0.5, 0.8333, 0.1248], ["N", 0.5, 0.3333, 0.1248], ["N", 0.6667, 0.6667, 0.1248], ["N", 0.8333, 1.0, 0.1248], ["N", 0.6667, 0.1667, 0.1248], ["N", 0.8333, 0.5, 0.1248], ["N", 0.0, 0.8333, 0.1248], ["N", 1.0, 0.3333, 0.1248], ["Ga", 0.1667, 0.6667, 0.1666], ["Ga", 0.3333, 1.0, 0.1666], ["Ga", 0.1667, 0.1667, 0.1666], ["Ga", 0.3333, 0.5, 0.1666], ["Ga", 0.5, 0.8333, 0.1666], ["Ga", 0.5, 0.3333, 0.1666], ["Ga", 0.6667, 0.6667, 0.1666], ["Ga", 0.8333, 1.0, 0.1666], ["Ga", 0.6667, 0.1667, 0.1666], ["Ga", 0.8333, 0.5, 0.1666], ["Ga", 0.0, 0.8333, 0.1666], ["Ga", 1.0, 0.3333, 0.1666], ["N", 0.0, 0.5, 0.1803], ["N", 0.1667, 0.8333, 0.1803], ["N", 0.0, 0.0, 0.1803], ["N", 0.1667, 0.3333, 0.1803], ["N", 0.3333, 0.6667, 0.1803], ["N", 0.3333, 0.1667, 0.1803], ["N", 0.5, 0.5, 0.1803], ["N", 0.6667, 0.8333, 0.1803], ["N", 0.5, 0.0, 0.1803], ["N", 0.6667, 0.3333, 0.1803], ["N", 0.8333, 0.6667, 0.1803], ["N", 0.8333, 0.1667, 0.1803], ["Ga", 0.0, 0.5, 0.2221], ["Ga", 0.1667, 0.8333, 0.2221], ["Ga", 0.0, 0.0, 0.2221], ["Ga", 0.1667, 0.3333, 0.2221], ["Ga", 0.3333, 0.6667, 0.2221], ["Ga", 0.3333, 0.1667, 0.2221], ["Ga", 0.5, 0.5, 0.2221], ["Ga", 0.6667, 0.8333, 0.2221], ["Ga", 0.5, 0.0, 0.2221], ["Ga", 0.6667, 0.3333, 0.2221], ["Ga", 0.8333, 0.6667, 0.2221], ["Ga", 0.8333, 0.1667, 0.2221], ["N", 0.1667, 0.6667, 0.2358], ["N", 0.3333, 1.0, 0.2358], ["N", 0.1667, 0.1667, 0.2358], ["N", 0.3333, 0.5, 0.2358], ["N", 0.5, 0.8333, 0.2358], ["N", 0.5, 0.3333, 0.2358], ["N", 0.6667, 0.6667, 0.2358], ["N", 0.8333, 1.0, 0.2358], ["N", 0.6667, 0.1667, 0.2358], ["N", 0.8333, 0.5, 0.2358], ["N", 0.0, 0.8333, 0.2358], ["N", 1.0, 0.3333, 0.2358], ["H", 0.3333, 1.0, 0.2576], ["H", 0.1667, 0.1667, 0.2576], ["H", 0.3333, 0.5, 0.2576], ["H", 0.5, 0.8333, 0.2576], ["H", 0.6667, 0.6667, 0.2576], ["H", 0.6667, 0.1667, 0.2576], ["H", 0.8333, 0.5, 0.2576], ["H", 0.0, 0.8333, 0.2576], ["H", 1.0, 0.3333, 0.2576], ["O", 0.6489, 0.0447, 0.9153], ["O", 0.6782, 0.31, 0.9166], ["O", 0.0639, 0.764, 0.7482], ["Ta", 0.165, 0.0281, 0.6657], ["Si", 0.1654, 0.6377, 0.9495], ["Ta", 0.4104, 0.4329, 0.8269], ["O", 0.0427, 0.0855, 0.8454], ["O", 0.9897, 0.3879, 0.8016], ["Ta", 0.1209, 0.4745, 0.8333], ["O", 0.8627, 0.046, 0.6835], ["O", 0.0506, 0.6046, 0.8406], ["O", 0.5692, 0.1521, 0.8734], ["Si", 0.4115, 0.8042, 0.7268], ["Si", 0.638, 0.7986, 0.8398], ["O", 0.0484, 0.3203, 0.8578], ["O", 0.98, 0.9104, 0.7802], ["O", 0.7366, 0.7702, 0.7602], ["Ta", 0.8247, 0.9622, 0.7777], ["O", 0.8136, 0.1247, 0.8403], ["O", 0.339, 0.1969, 0.9623], ["O", 0.2296, 0.2346, 0.9147], ["O", 0.324, 0.3639, 0.8636], ["O", 0.4575, 0.9642, 0.6389], ["O", 0.5694, 0.8957, 0.849], ["Ta", 0.1205, 0.0715, 0.8097], ["O", 0.8972, 0.6008, 0.7016], ["O", 0.2859, 0.2455, 0.8118], ["Si", 0.2016, 0.1883, 0.9481], ["Si", 0.8505, 0.0207, 0.6496], ["Si", 0.6878, 0.8032, 0.7303], ["O", 0.4932, 0.3921, 0.692], ["O", 0.151, 0.6553, 0.6842], ["O", 0.4398, 0.9349, 0.7483], ["O", 0.1437, 0.7789, 0.9572], ["O", 0.1487, 0.2855, 0.9628], ["O", 0.5223, 0.0072, 0.9612], ["Ta", 0.5533, 0.8622, 0.9323], ["Ta", 0.7015, 0.4437, 0.8096], ["Ta", 0.0654, 0.6296, 0.7238], ["O", 0.4295, 0.8516, 0.6938], ["O", 0.766, 0.1047, 0.7809], ["O", 0.0748, 0.018, 0.9568], ["Ta", 0.937, 0.5937, 0.8718], ["O", 0.7669, 0.2232, 0.7286], ["Si", 0.3524, 0.3674, 0.8974], ["O", 0.3061, 0.1686, 0.6396], ["O", 0.9959, 0.2434, 0.7458], ["O", 0.2971, 0.4898, 0.6835], ["O", 0.9397, 0.8852, 0.9061], ["O", 0.2491, 0.5853, 0.8648], ["O", 0.1699, 0.3611, 0.6384], ["O", 0.5042, 0.3761, 0.9023], ["O", 0.255, 0.6834, 0.7346], ["O", 0.8267, 0.1979, 0.962], ["O", 0.5257, 0.7591, 0.7332], ["O", 0.6517, 0.3244, 0.9657], ["O", 0.8378, 0.148, 0.6362], ["Ta", 0.8696, 0.2957, 0.7689], ["O", 0.7161, 0.8655, 0.8094], ["O", 0.7109, 0.2996, 0.834], ["O", 0.4968, 0.0427, 0.8114], ["O", 0.2696, 0.9649, 0.6857], ["O", 0.7571, 0.5491, 0.9004], ["O", 0.5326, 0.4943, 0.9582], ["O", 0.5301, 0.633, 0.838], ["Ta", 0.0847, 0.8738, 0.9254], ["O", 0.273, 0.485, 0.8138], ["Ta", 0.6725, 0.1761, 0.9432], ["Ta", 0.894, 0.1864, 0.7124], ["O", 0.8152, 0.6168, 0.9586], ["O", 0.8639, 0.4094, 0.8795], ["O", 0.7797, 0.5506, 0.848], ["O", 0.9882, 0.8696, 0.6813], ["Ta", 0.3584, 0.3669, 0.6693], ["O", 0.6162, 0.8124, 0.9644], ["O", 0.0066, 0.4858, 0.6375], ["O", 0.3248, 0.6956, 0.9619], ["O", 0.2442, 0.9982, 0.9124], ["O", 0.0365, 0.5085, 0.9646], ["Ta", 0.8342, 0.6972, 0.6799], ["O", 0.8908, 0.0773, 0.8886], ["O", 0.1945, 0.1816, 0.6862], ["O", 0.7118, 0.7346, 0.7019], ["O", 0.728, 0.3444, 0.7796], ["O", 0.0028, 0.3525, 0.6902], ["O", 0.9989, 0.1224, 0.7928], ["O", 0.685, 0.8361, 0.9121], ["O", 0.7246, 0.8687, 0.6393], ["Ta", 0.3137, 0.8399, 0.6625], ["O", 0.8145, 0.6471, 0.6415], ["O", 0.2211, 0.7779, 0.7935], ["O", 0.4122, 0.7661, 0.9054], ["O", 0.0938, 0.8894, 0.8235], ["O", 0.7672, 0.8306, 0.8613], ["Si", 0.2934, 0.6057, 0.8975], ["O", 0.1697, 0.8624, 0.6385], ["Ta", 0.137, 0.4827, 0.6635], ["Ta", 0.3621, 0.9527, 0.7826], ["Si", 0.9515, 0.1514, 0.8579], ["O", 0.9997, 0.0257, 0.6382], ["O", 0.5383, 0.368, 0.8444], ["Ta", 0.6535, 0.3606, 0.8745], ["O", 0.0496, 0.7242, 0.9001], ["O", 0.9776, 0.4756, 0.7462], ["O", 0.3554, 0.5085, 0.9087], ["O", 0.5524, 0.4638, 0.7969], ["O", 0.4728, 0.4713, 0.6379], ["O", 0.2544, 0.0332, 0.78], ["O", 0.2932, 0.6731, 0.6402], ["Si", 0.8217, 0.9082, 0.8919], ["Ta", 0.6282, 0.0912, 0.842], ["O", 0.163, 0.5845, 0.9174], ["Ta", 0.0355, 0.7758, 0.7894], ["Ta", 0.6661, 0.4725, 0.9376], ["O", 0.7895, 0.9776, 0.7348], ["O", 0.8697, 0.6132, 0.7967]]}, "definitions": "The barrier for holes is the channel's valence edge less the insulator's, and that for electrons is the insulator's conduction edge less the channel's. By our own rule, the glass's valence edge passes over one filled level for every 20 anions, which in oxides usually puts it 0.2 to 0.7 eV under the highest, and with nitrogen can put it further. Its conduction edge passes over up to as many empty levels that are spread over fewer than ten atoms.", "run_times": ["r²SCAN and HSE06 on the channel's crystal (4 atoms): 11 s on 16 vCPUs (Intel Xeon).", "melt, quench and vibrations of the glass with PET-MAD, 6 runs (104 atoms): 1,249 to 1,874 s each on 4 vCPUs (AMD EPYC, Intel Xeon).", "r²SCAN relaxation of the glass in the DFT code, 6 runs (104 atoms): 142 to 403 s each on 16 vCPUs (AMD EPYC, Intel Xeon).", "levels of the glass in the DFT code, once with HSE06 and twice with dielectric-dependent PBE0, 6 runs (104 atoms): 232 to 567 s each on 16 vCPUs (AMD EPYC, Intel Xeon).", "melt and quench of the insulator on the channel with PET-MAD, 10 runs (284 atoms): 684 to 1,584 s each on 16 vCPUs (AMD EPYC, Intel Xeon).", "r²SCAN relaxation of the stack in the DFT code, 10 runs (374 atoms): 424 to 780 s each on 16 vCPUs (AMD EPYC)."]}